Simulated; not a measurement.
{"formula": "Rb2Np2S5", "space_group": "Cmce", "property": "plasma frequency and Fermi velocity", "method": {"name": "r²SCAN+rVV10", "program": "The DFT code and BoltzTraP2 26.3.1", "known_error": "In our tests on 28 metals, its plasma frequencies missed the measured ones by 13% in the median and were mostly too high, most of all in the magnets Fe and FeSn, at 1.7 and 2.6 times the measured."}, "notes": ["BoltzTraP2 interpolated the bands from 3960 irreducible k-points. The sums over the Fermi surface are at 300 K, without spin–orbit coupling. The plasma frequency is Drude's, unscreened. All electrons are taken to have one mean free path λ, which isn't calculated. Correlations that make electrons heavier are left out.", "In reality an actinide's 5f bands are much changed by spin–orbit coupling and by correlation, which are left out, so these figures are only a rough guide wherever those bands reach the Fermi level.", "These are the figures of the magnetic order that is given, and can change much with that order.", "The remaining notes are on the crystal's structure and ground state.", "A partly filled 5f shell has several states in r²SCAN, and a calculation can end in one that is up to 0.1 eV per atom above the lowest, with another gap and another ranking of the magnetic orders.", "The ground state's moments on neptunium are the spins alone, without the orbital moments that spin–orbit coupling brings. The real moments on neptunium, and their order, may be quite different, or they may vanish.", "r²SCAN puts the filled 5f levels of neptunium too high and the empty ones too low, which can close a gap, and then makes its magnetic order unreliable.", "r²SCAN+rVV10 can give a metal moments that are too large, or that the real one lacks, and can choose the wrong order."], "caution": "Some of these results are doubtful; see the notes after them.", "structure": {"cell": {"a": 15.782, "b": 7.658, "c": 7.662}, "sites": [["Rb", "8d", 0.2076, 0, 0], ["Np", "8f", 0, 0.1617, 0.3381], ["S", "4a", 0, 0, 0], ["S", "16g", 0.107, 0.1441, 0.6439]], "relaxed_in": "r²SCAN+rVV10", "starting_structure": "a calculated one from the Open Quantum Materials Database"}, "values": {"plasma_frequency_eV": 0.33, "rms_fermi_velocity_1e5_m_per_s": 1.92, "resistivity_times_mean_free_path_1e-16_ohm_m2": 937, "lowest_plasma_frequency_eV": 0.02, "highest_plasma_frequency_eV": 0.41, "resistivity_times_mean_free_path_along_best_axis_1e-16_ohm_m2": 624, "resistivity_times_mean_free_path_along_worst_axis_1e-16_ohm_m2": null, "spin_polarisation_of_current_percent": 100}, "ground_state": {"method": "r²SCAN+rVV10", "program": "dft", "energy_above_hull_meV_per_atom": 38, "magnetic_order": "ferromagnetic", "kind_of_order_is_decided_in_this_method": false}, "notes_on_the_results": {"notes": ["The plasma frequency is 0.41 eV along b, 0.40 along c and 0.02 along a, with a root mean square of 0.33.", "The resistivity times λ is 624 × 10⁻¹⁶ Ω m² along c, 628 along b and over 100000 along a, with a harmonic mean of 937. A product of over 999 isn't given as a value, since it is only rough, and the k-mesh's noise can make it far too low.", "The mean plasma frequency is 0.33 eV for the majority spin and 0.00 eV for the minority spin, which add in squares. In these sums the two spins have 0.03 and 0.00 states per eV and atom. With one relaxation time, the current's spin polarisation is 100%, in favour of the majority spin.", "A plasma frequency under 0.2 eV may be mostly the k-mesh's noise.", "In this method it has few carriers, whose number rests on a slight overlap of the bands, so these figures are only rough.", "The remaining notes are on the crystal's structure and ground state.", "The magnetic order is undecided, since the lowest states are too close to rank with confidence.", "The ground state's bands, in r²SCAN+rVV10, touch or overlap only slightly, and that functional can close a real gap."]}, "run_times": {"this_property": ["r²SCAN+rVV10 single point with band energies, 24 runs (18 atoms, 200 k-points, spin-polarised): from 97 s (bands at 100 k-points) to 6.1 min (bands at 396 k-points) on 16 vCPUs, summing to 71 min.", "BoltzTraP2, band interpolation and Boltzmann transport, 5 runs (18 atoms, 10 bands): from 3 s (36 irreducible k-points) to 10 s (1,385 irreducible k-points) on 4 vCPUs, summing to 24 s.", "BoltzTraP2, band interpolation and Boltzmann transport (18 atoms, 10 bands, 3,960 irreducible k-points): 55 s on 32 vCPUs (AMD EPYC).", "Together these used 19 vCPU-hours."]}}